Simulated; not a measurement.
{"formula": "Mg3MoN4", "space_group": "Pmn2_1", "property": "point defect", "of": {"defect": "Mo vacancy"}, "method": {"name": "r²SCAN supercell at one k-point, searched from several starting structures in PBEsol, corrected for its size, and set against HSE06's band edges", "program": "VASP 6.6.1, with our DFT code for the band edges and the permittivity, and pydefect 0.10.1 for the correction", "known_error": "This sort of defect wasn't checked systematically, but donors' levels deeper than 0.1 eV were 0.4 eV from measured ones on average, and anion vacancies' 0.6 eV; formation energies were 0.5 eV off for Schottky and Frenkel pairs, nearly all in halides, and a like calculation of neutral oxygen vacancies was 0.8 eV off."}, "notes": ["Charges from +4 to −6 were calculated, in a supercell of 64 atoms whose images lie 10.3 Å apart. There, at one mean-value k-point, away from Γ, VASP relaxed 83 defect structures with PBEsol, and then, with r²SCAN, the best at each charge that the defect held. A relaxation stops, often at its first step in the second functional, once it is predicted to gain under 4 meV more in the first or 8 meV in the second, and that gain is counted. One that runs out of steps may have up to 50 meV left. The size correction (after Kumagai and Oba) uses a static permittivity of 8.6 to 10.8 by axis.", "The remaining notes are on the crystal's structure and ground state.", "The gap in r²SCAN is typically 20 to 30% too narrow, by our tests."], "caution": "Some of these results are doubtful; see the notes after them.", "values": {"host_band_gap_eV": 4.25, "stable_charges": [3, 2, 1, 0, -1, -2], "further_charges_may_be_stable": true, "transition_levels": [{"charges": "+3/+2", "above_valence_band_eV": 0.08, "below_conduction_band_eV": 4.18}, {"charges": "+2/+1", "above_valence_band_eV": 2.01, "below_conduction_band_eV": 2.25}, {"charges": "+1/0", "above_valence_band_eV": 2.7, "below_conduction_band_eV": 1.56}, {"charges": "0/-1", "above_valence_band_eV": 3.29, "below_conduction_band_eV": 0.96}, {"charges": "-1/-2", "above_valence_band_eV": 3.76, "below_conduction_band_eV": 0.5}], "formation_energy_with_fermi_level_at_valence_band_top_eV": {"+4": 2.73, "+3": 2.69, "+2": 2.77, "+1": 4.77, "0": 7.47, "-1": 10.76, "-2": 14.52, "-3": 18.96, "-4": 23.04, "-5": 27.73}, "formation_energy_with_fermi_level_in_mid_gap_eV": 6.9, "growth_for_these_energies": {"chemical_potentials_from_elements_at_0_K_eV": {"Mo": -1.4}, "in_equilibrium_with": ["solid Mg₃N₂ from the Materials Project", "solid MgMoN₂ from the Materials Project"]}, "unpaired_electrons": {"+3": 1, "+2": 0, "+1": 1, "0": 0, "-1": 1, "-2": 0}, "capture_of_a_carrier": {"charge_before": 2, "captures": "electron", "zero_phonon_line_eV": 2.25, "relaxation_energy_eV": 0.78, "mean_phonon_energy_meV": 37, "huang_rhys_factor": 20.9, "classical_barrier_to_nonradiative_capture_eV": 0.69, "emission_peak_if_radiative_eV": 1.47, "emission_width_at_300_K_eV": 0.51}}, "structure": {"cell": {"a": 6.726, "b": 5.816, "c": 5.229}, "sites": [["Mg", "2a", 0, 0.1612, 0], ["Mg", "4b", 0.2476, 0.3309, 0.4993], ["Mo", "2a", 0, 0.8293, 0.4906], ["N", "2a", 0, 0.1351, 0.5969], ["N", "2a", 0, 0.8266, 0.1381], ["N", "4b", 0.2305, 0.6774, 0.5976]], "relaxed_in": "r²SCAN", "starting_structure": "a calculated one from the Materials Project"}, "ground_state": {"method": "r²SCAN", "program": "our DFT code", "energy_above_hull_meV_per_atom": 0, "magnetic_order": "none"}, "notes_on_the_results": {"notes": ["Aligned by the mean electrostatic potential, HSE06's valence-band top lies 0.54 eV below r²SCAN's, and its conduction-band bottom 0.25 eV above r²SCAN's, whose gap is 3.46 eV with the supercell's settings. Unless it is said below, a deep level stays put while those edges move, so its depth changes by that edge's shift.", "At a charge of −2, one N atom nearby moves 2.1 Å, into the empty site, and then has 2 N at 1.36 Å. At a charge of −1, with one unpaired electron and 58% of the atoms' spin on three Mg, four N and one Mo, one N atom nearby moves 2.0 Å, into the empty site, and then has 2 N at 1.33 Å. At a charge of 0, one N atom nearby moves 2.5 Å, into the empty site, and then has 3 N at 1.37 Å. At a charge of +1, with one unpaired electron, one N atom nearby moves 2.5 Å, into the empty site, and then has 3 N at 1.37 Å. At a charge of +2, one N atom nearby moves 2.5 Å, into the empty site, and then has 3 N at 1.37 Å.", "At a charge of +4 it or the atoms near it can rearrange, but the best such structure that was found misses being stable by 0.04 eV where it comes nearest: one N atom nearby moves 1.9 Å, into the empty site, and then has 1 N at 1.20 Å, while one other N atom moves 1.7 Å, and 4 atoms have between them formed 2 N–N bonds of 1.21 Å.", "By these energies the crystal can't form from N₂ at 1000 K and 1 bar (−1.03 eV for N), so the growth that needs the least of that gas is taken, whether or not it is the best.", "At a charge of +2 the defect can capture an electron from the conduction-band bottom, which frees 2.25 eV. The atoms then move, by 3.2 amu^½ Å in mass-weighted distance, and give 0.78 eV to phonons, so the emission peaks at 1.47 eV. Of that relaxation, 0.19 eV is the correction for the cell's size, mostly for the ions' polarisation beyond it. The motion and its forces are only those within the cell. By the forces that set off that motion, the phonons' mean energy is 37 meV, and so the Huang–Rhys factor is 21. That makes the band 0.40 eV wide at half its height in the cold, and 0.51 eV at 300 K. The two states' parabolas cross 0.69 eV up, which is the classical barrier to capture without light. Any error in HSE06's gap passes into these energies. Stiff modes rule the phonons' mean energy, so the Huang–Rhys factor is a lower bound. The electron is taken from its band's edge, though by this method it first traps itself in this crystal, by 0.30 eV, which would lower the zero-phonon line by as much. In our tests in GaN, this method's emission peaks were 0.15 to 0.9 eV too low.", "At a charge of −4 or above, the vacancy's holes can bond the anions around it in many ways. So further starting structures brought those anions together, or moved one towards the empty site. The most promising new structures, if any, were also relaxed in r²SCAN, and count where it finds them clearly lower. A still lower one isn't ruled out. That near the valence-band top, and at so high a charge, (+3/+2) may not lie in the gap at all, given the error of the correction for the cell's size.", "With the Fermi level at the conduction-band bottom, Mg on Mo's site and a distant vacancy of Mg together cost 5.1 eV less, so there this vacancy may turn into such a pair.", "With the Fermi level at the valence-band top, the formation energy is 32.79 eV at a charge of −6. By these runs that charge is never stable, and in a larger cell the defect may not keep it.", "The size correction reaches 7.2 eV, so the energy at a charge of +4, −3, −4 and −5 is less sure. The level (+3/+2) lies inside r²SCAN's own valence band, and would leave the gap if it moved with that edge to HSE06's. Its structure at a charge of +3 isn't described here, and may differ by bonds that are broken or made. At a charge of 0, +1 and +2 it has in effect become N on Mo's site beside a vacancy of N. No barrier to that change was calculated, so a plain vacancy may persist, with other levels. Only the nearest neighbours are listed, so longer bonds may be left out. HSE06 often makes so wide a gap too narrow, by a few tenths of an eV or, in the widest, by over 2 eV, so levels may lie further from one edge or both than is given, and one just inside the true gap may be missed. The edges' error also passes into the formation energies of charged states, and of those with a shallow or localised carrier.", "The remaining notes are on the crystal's structure and ground state.", "Learned potentials relaxed some other structures of this formula and put them higher, and DFT didn't calculate them, so one may still be lower."]}, "run_times": {"this_property": ["Our DFT code, r²SCAN single point (16 atoms, 48 k-points): 7 s on 4 vCPUs (AMD EPYC 9R45).", "Our DFT code, HSE06 single point with band energies (16 atoms, 36 k-points, bands at 6 k-points): 66 s on 16 vCPUs (AMD EPYC).", "Our DFT code, r²SCAN single point with band energies (16 atoms, 108 k-points, bands at 4 k-points): 15 s on 4 vCPUs (AMD EPYC).", "Our DFT code, r²SCAN DFPT Γ-point phonons, permittivity and Born charges with their ground state (16 atoms, 48 k-points, further k-points of its own for the field's response): 91 s on 4 vCPUs (Intel Xeon 6975P-C).", "pydefect, finite-size charge corrections, 95 runs: 2 to 4 s each on 4 vCPUs (AMD EPYC), summing to 4.2 min.", "Its runs, timed or not, include those on the perfect crystal, and any on an element, but not those behind its hull of competing phases."]}}